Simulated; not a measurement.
{"formula": "Ag3SnSe2S2", "space_group": "C2", "property": "optical response and colour of a metal", "method": {"name": "r²SCAN+rVV10", "program": "dft", "known_error": "In our tests on 21 metals, its reflectance near 633 nm missed the measured one by 4 percentage points in the median, but by 19 to 28 in copper, TiN and AuAl₂, and in an earlier test by 38 in VN."}, "notes": ["The spectrum is that of independent particles, without local fields or spin–orbit coupling. The free electrons' damping isn't calculated, but taken as 0.1 eV. The transitions between bands are smeared by 0.1 eV, and their lifetimes, which would smooth peaks and dips, are left out.", "A reflectance is a flat surface's at normal incidence, and the colour is that of its mirror reflection in daylight. They and ε are means over polarisations. The film is free-standing and has that mean ε, and the sunlight is AM1.5G. The sphere is far smaller than the wavelength, and a value for a range is a mean over photon energy. The dip is the lowest clear local minimum from 390 to 750 nm, and its place is only rough.", "r²SCAN+rVV10 puts the filled d bands of Ag too high, so any transitions from them begin too low, in a true metal by some tenths of an eV.", "The lowest plasmon is taken as the first energy at which ε₁ rises through zero with an ε₂ under 2, or under 5 if that zero is sharp. The strongest peak of energy loss can lie far higher. Over 8 eV ε₁ often grazes zero, so the plasmon can be many eV wide, and another zero could have counted. Its energy hasn't been tested against measurement."], "values": {"unscreened_plasma_energy_of_free_electrons_eV": 2.47, "least_unscreened_plasma_energy_over_polarisations_eV": 2.38, "polarisation_of_plasmon_and_onset": "none, as they are those of the mean ε", "lowest_plasmon_eV": 14.39, "interband_onset_eV": null, "reflectance_percent": {"450 nm": 17, "550 nm": 21, "633 nm": 20, "650 nm": 18}, "permittivity_at_633_nm": {"ε1": 6.1, "ε2": 2.0}, "dip_in_reflectance": {"wavelength_nm": 470, "reflectance_percent": 16}, "interband_ε2": {"0.5 eV": 16, "0.75 eV": 9.0, "1 eV": 4.2, "1.25 eV": 2.1, "1.5 eV": 1.1, "2 eV": 2.4, "3 eV": 2.7, "5 eV": 7.3}, "colour_CIELAB": {"L*": 53, "a*": -2, "b*": 6, "C*": 6}, "sunlight_absorbed_by_an_opaque_piece_percent": 73, "daylight_through_a_10_nm_film_percent": 68, "width_of_hyperbolic_range_eV": 0.0, "absorption_of_a_small_sphere_in_water_um2_per_um3": {"400 to 700 nm": 8.1, "700 to 1350 nm": 15}, "mean_interband_ε2_from_800_to_2500_nm": 5.9}, "structure": {"cell": {"a": 13.087, "b": 5.824, "c": 5.854, "beta": 116.39}, "sites": [["Ag", "2a", 0, 0, 0], ["Ag", "4c", 0.2497, 0.0133, 0.7213], ["Sn", "2b", 0, 0.5169, 0.5], ["Se", "4c", 0.1281, 0.266, 0.8755], ["S", "4c", 0.1193, 0.7558, 0.3771]], "relaxed_in": "r²SCAN+rVV10", "starting_structure": "a calculated one from the Open Quantum Materials Database"}, "ground_state": {"method": "r²SCAN+rVV10", "program": "dft", "energy_above_hull_meV_per_atom": 63, "magnetic_order": "none"}, "notes_on_the_results": {"notes": ["The free electrons' plasma energy is 2.47 eV (2.5 at 30° from a, 2.5 along b and 2.4 at 56° from c). The mean ε₁ first rises through zero at 1.29 eV, but with an ε₂ of 2.2 that is too damped to count as a plasmon. With such a loss a zero counts only if its width is under a fifth of its energy, and this one's width is 0.42 eV. The lowest zero that is sharp, or has little loss, is the plasmon at 14.39 eV.", "Up to 8 eV, the mean ε₂ of the transitions between bands has local peaks of 3.6 at 2.3 eV and 7.4 at 5.0 eV. It is already over 1 at 0.3 eV, the lowest energy that is looked at, so no onset is given. A clear window, in which it stays under 1 just above the plasmon, is looked for only where the plasmon lies under 5 eV.", "At 633 nm, depending on the polarisation, the reflectance runs from 18 to 22%, a contrast of 3 points by the unrounded values.", "Between 0.5 and 5 eV, a small sphere of it in water absorbs with its most prominent peak at 1.11 eV, where its cross-section for each volume is 31 μm² per μm³ and ε is −2.2 + 2.6i for the polarisation that absorbs most. The sphere's plasmon needs ε₁ near −3.5 and a small ε₂.", "From 1.23 eV to 1.35 eV, ε₁ is negative for one polarisation and positive for another, and that is the widest of several such stretches. But to count as hyperbolic it has to be larger in size than ε₂ in both, and no such range is 0.05 eV wide. Within that stretch it comes nearest at 1.26 eV, where ε is −0.78 + 2.8i along b and 0.49 + 1.8i perpendicular to the bc plane."]}, "run_times": {"this_property": ["r²SCAN+rVV10 single point with independent-particle optics (8 atoms, 288 k-points, 56 empty bands): 34 min on 16 vCPUs (AMD EPYC)."]}}